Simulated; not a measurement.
{"property": "how strain changes a point defect's energies", "host": "rock-salt ZrN", "formula": "ZrN", "defect": "Si on a site of N", "symbol": "Si_N", "method": "Plane-wave PAW DFT, in a supercell of 128 sites with 6×6×6 k-points, Methfessel–Paxton smearing of 0.2 eV and the defect's own symmetry, at 0 K and without vibrations, dispersion or spin–orbit coupling. It started on that site and was rattled and relaxed, and no other site was searched. PBEsol relaxed the atoms to 0.005 eV/Å without strain, and to 0.01 at each strain of the series. r²SCAN and RPBE each moved the atoms again, without strain. Each method has its own lattice and elastic constants, and its cutoff's middle is 510 eV in PBEsol, 570 eV in r²SCAN and 510 eV in RPBE. Each relaxed cell was searched for lower electronic states of that symmetry. A strained one starts from the unstrained structure and magnetic order, so another form may come lower under strain. Dipoles come from the stress less the perfect supercell's, averaged over the defect's own symmetry.", "known_error": "On about 4×4×4 k-points the main method (PBEsol, or RPBE in Fe, Co and Ni) missed 63 measured volumes of solutes and vacancies in elemental metals by just over 25% of their mean size on average, with every clear sign right, which narrowly fails a mark that was set beforehand. It was worst in iron and for both vacancies that were checked, whose contractions came out about twice the measured ones. No compound was checked. The series' departures from straight lines depend on the k-mesh, and are unsure.", "definitions": "Strain and stress are positive in tension. The conventional cell's a lies along x and its b in the plane of x and y, and tensors are listed as xx, yy, zz, yz, xz and xy. The elastic dipole is minus the formation energy's slope in the strain, with the atoms' chemical potentials fixed. The relaxation volume is that energy's slope in the pressure, where 1 Å³ is 6.24 meV/GPa. It's the crystal's change of volume at a fixed number of sites. An atom's listed neighbours are only its nearest, and may leave out bonds that are over about a tenth longer. Under biaxial strain the crystal is a film on the named plane with a free face, and under uniaxial stress a bar along the named direction with free sides, both by linear elasticity.", "notes": [], "host_crystal": {"space_group": "Fm-3m", "a_b_c_Å": {"PBEsol": [4.552, 4.552, 4.552], "r²SCAN": [4.586, 4.586, 4.586], "RPBE": [4.619, 4.619, 4.619]}, "volume_per_atom_Å3": {"PBEsol": 11.79, "r²SCAN": 12.06, "RPBE": 12.32}, "bulk_modulus_GPa": {"PBEsol": 269, "r²SCAN": 262, "RPBE": 237}, "elastic_constants_in_PBEsol_GPa": {"C11": 582, "C12": 112, "C44": 124}}, "structure_in_PBEsol": {"point_group_within_0.04_Å": "m-3m", "in_words": "One Si has 6 Zr at 2.42 Å, and lies on a site of N, which in the perfect crystal has 6 neighbours at a mean 2.28 Å.", "nearest_atoms_Å": ["Si 0.00 0.00 0.00", "Zr -2.42 0.00 0.00", "Zr 0.00 0.00 -2.42", "Zr 0.00 2.42 0.00", "Zr 0.00 -2.42 0.00", "Zr 0.00 0.00 2.42", "Zr 2.42 0.00 0.00"]}, "Bader_charges_and_volumes_in_PBEsol": "Si -1.44 e and 17.6 Å³; the perfect host's N -1.87 e and 12.0 Å³; the perfect host's Zr +1.87 e and 11.6 Å³", "elastic_dipole_eV": {"PBEsol": [22.7, 22.7, 22.7, 0.0, 0.0, 0.0], "r²SCAN": [23.1, 23.1, 23.1, 0.0, 0.0, 0.0], "RPBE": [21.7, 21.7, 21.7, 0.0, 0.0, 0.0]}, "relaxation_volume_Å3": {"PBEsol": 13.5, "r²SCAN": 14.1, "RPBE": 14.6}, "slopes_of_the_formation_energy": {"meV_per_%_of_biaxial_strain": {"(0 0 1)": {"PBEsol": -366, "r²SCAN": -364, "RPBE": -339}}, "meV_per_%_of_strain_under_uniaxial_stress": {"[1 0 0]": {"PBEsol": -154, "r²SCAN": -150, "RPBE": -139}}}, "agreement_of_the_methods": "Each of the defect's volumes and slopes has 3 methods. Of the 3 that aren't close to zero, they agree on every sign, and their range is a median 8% of the largest size.", "series_in_PBEsol": {"hydrostatic_pressure": {"volume_change_%": [-1.5, 0.0, 1.5], "pressure_GPa": [4.17, 0.0, -3.89], "defect": {"change_in_formation_energy_meV": [344, 0, -337], "mean_distance_from_Si_to_its_6_nearest_Zr_Å": [2.412, 2.425, 2.438]}}, "biaxial_strain_on_(0 0 1)": {"strain_%": [-2.0, -1.0, 0.0, 1.0, 2.0], "stress_GPa": [-14.84, -6.95, 0.0, 6.1, 11.43], "volume_change_per_unit_strain": 1.61, "defect": {"change_in_formation_energy_meV": [776, 377, 0, -356, -692], "mean_distance_from_Si_to_its_6_nearest_Zr_Å": [2.397, 2.411, 2.425, 2.439, 2.453]}}, "uniaxial_stress_along_[1 0 0]": {"strain_%": [-1.0, 0.0, 1.0], "stress_GPa": [-5.77, 0.0, 5.15], "volume_change_per_unit_strain": 0.68, "defect": {"change_in_formation_energy_meV": [158, 0, -149], "mean_distance_from_Si_to_its_6_nearest_Zr_Å": [2.419, 2.425, 2.431]}}}, "run_times": ["PBEsol relaxation, in the DFT code (128 atoms): 96 s on 32 vCPUs (Intel Xeon).", "PBEsol relaxation and search for lower states of the perfect supercell, in the DFT code (128 atoms): 114 s on 32 vCPUs (Intel Xeon).", "PBEsol relaxation and search for lower states, in the DFT code (128 atoms): 326 s on 32 vCPUs (AMD EPYC).", "PBEsol relaxations and searches for lower states under strain of the perfect supercell, in the DFT code, 3 runs (128 atoms): 236 to 870 s each on 32 vCPUs (AMD EPYC, Intel Xeon).", "PBEsol relaxations and searches for lower states under strain, in the DFT code, 3 runs (128 atoms): 460 to 2,476 s each on 32 vCPUs (AMD EPYC, Intel Xeon).", "r²SCAN relaxation and search for lower states of the perfect supercell, in the DFT code (128 atoms): 167 s on 32 vCPUs (Intel Xeon).", "r²SCAN relaxation and search for lower states, in the DFT code (128 atoms): 785 s on 32 vCPUs (Intel Xeon).", "RPBE relaxation and search for lower states of the perfect supercell, in the DFT code (128 atoms): 165 s on 32 vCPUs (Intel Xeon).", "RPBE relaxation and search for lower states, in the DFT code (128 atoms): 962 s on 32 vCPUs (Intel Xeon)."]}